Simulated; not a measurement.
{"formula": "Li2Te", "space_group": "Fm-3m", "property": "lattice thermal conductivity", "of": {"temperature_K": 300}, "method": {"name": "the phonons' Boltzmann equation with three-phonon, four-phonon and isotope scattering, and wave-like tunnelling between branches, on forces from r²SCAN", "program": "The DFT code, phono3py 4.13 and FourPhonon 1.3, with our own scripts for the force constants", "known_error": "In our test of r²SCAN near 300 K on 44 crystals that are bonded in three dimensions, it lay typically 13% above single crystals' measured values and 50% above polycrystals', and one in ten was off by a factor of 2."}, "notes": ["The conductivity is a mean over directions, for the perfect lattice as it is at 0 K, whether or not that survives to this temperature.", "The force constants were fitted to the forces in 70 randomly displaced supercells, with Born charges found by perturbation theory with r²SCAN.", "The strongest bonds set the cubic forces' share, which says little of a loosely held atom.", "The carriers' medians are weighted by the heat that each mode carries, and that of the free path needn't be the product of the other two. These medians follow whichever modes still carry the heat, so more scattering can raise them.", "Branches are counted from the lowest at each wavevector.", "The phonons' mesh has 4,913 wavevectors, and a listed mode's share of the heat is that of all its equivalent wavevectors together. The modes nearest Γ also stand for the longer waves that the mesh misses, so their shares, and those of the lowest frequencies, depend on the mesh.", "Tunnelling between branches is in the conductivity, and is left out of the shares of the heat and of the medians.", "The grains' walls are taken to scatter every phonon.", "Wavevectors q are in the reciprocal axes of the conventional cell.", "The values leave out spin–orbit coupling.", "The remaining notes are on the crystal's structure and ground state.", "The gap in r²SCAN is typically 20 to 30% too narrow, by our tests.", "With spin–orbit coupling a gap in r²SCAN is usually too narrow, so it needn't be nearer the real one than the gap without."], "caution": "The crystal's structure or ground state is in some doubt; see the notes after the results.", "structure": {"cell": {"a": 6.512}, "sites": [["Li", "8c", 0.25, 0.25, 0.25], ["Te", "4a", 0, 0, 0]], "relaxed_in": "r²SCAN", "starting_structure": "a measured one from the Crystallography Open Database"}, "values": {"conductivity_W_per_m_K": 8.8, "isotopically_pure_conductivity_W_per_m_K": 9.5, "conductivity_in_100_nm_grains_W_per_m_K": 5.4, "frequency_below_which_heat_is_carried_in_100_nm_grains_cm-1": {"50%": 68, "90%": 99}, "percent_of_heat_by_the_lowest_three_branches_in_100_nm_grains": 92, "lattice_thermal_diffusivity_mm2_per_s": 5.4, "isochoric_heat_capacity_MJ_per_m3_K": 1.62, "heat_carriers": {"median_free_path_nm": 38, "median_speed_km_per_s": 2.0, "median_lifetime_ps": 18, "percent_of_heat_capacity_that_carries_half_the_heat": 3.1}, "frequency_below_which_heat_is_carried_cm-1": {"50%": 56, "90%": 89}, "percent_of_heat_by_frequency_cm-1": {"0 to 25": 21, "25 to 50": 22, "50 to 75": 31, "75 to 100": 19, "100 to 125": 1, "125 to 150": 0, "150 to 175": 0, "175 to 200": 0, "200 to 225": 0, "225 to 250": 1, "over 250": 4}, "percent_of_heat_by_branch": {"1": 30, "2": 34, "3": 31, "4": 1, "5": 1, "6": 2, "7 to 9": 2}, "modes_that_carry_the_most_heat": [{"branch": 3, "at": "q = (2/17, 0, 0)", "equivalent_wavevectors": 6, "frequency_cm-1": 23, "speed_km_per_s": 3.7, "lifetime_ps": 230, "percent_of_heat": 4.5}, {"branch": 3, "at": "q = (3/17, 1/17, 1/17)", "equivalent_wavevectors": 24, "frequency_cm-1": 38, "speed_km_per_s": 3.6, "lifetime_ps": 52, "percent_of_heat": 3.0}, {"branch": 3, "at": "q = (1/17, 1/17, 1/17)", "equivalent_wavevectors": 8, "frequency_cm-1": 21, "speed_km_per_s": 4.0, "lifetime_ps": 87, "percent_of_heat": 2.8}, {"branch": 1, "at": "q = (1/17, 1/17, 1/17)", "equivalent_wavevectors": 8, "frequency_cm-1": 12, "speed_km_per_s": 2.3, "lifetime_ps": 260, "percent_of_heat": 2.7}, {"branch": 2, "at": "q = (1/17, 1/17, 1/17)", "equivalent_wavevectors": 8, "frequency_cm-1": 12, "speed_km_per_s": 2.3, "lifetime_ps": 260, "percent_of_heat": 2.7}, {"branch": 1, "at": "q = (2/17, 2/17, 0)", "equivalent_wavevectors": 12, "frequency_cm-1": 19, "speed_km_per_s": 2.1, "lifetime_ps": 220, "percent_of_heat": 2.3}, {"branch": 3, "at": "q = (2/17, 2/17, 0)", "equivalent_wavevectors": 12, "frequency_cm-1": 33, "speed_km_per_s": 3.7, "lifetime_ps": 50, "percent_of_heat": 1.6}, {"branch": 1, "at": "q = (3/17, 1/17, 1/17)", "equivalent_wavevectors": 24, "frequency_cm-1": 24, "speed_km_per_s": 2.3, "lifetime_ps": 60, "percent_of_heat": 1.4}], "heat_capacity_weighted_anharmonic_linewidth_percent_of_frequency": 1.8, "cubic_forces_at_classical_thermal_displacements_percent_of_harmonic": 29, "four_phonon_percent_of_heat_carrying_phonons_scattering": 14, "tunnelling_percent_of_conductivity": 2}, "ground_state": {"method": "r²SCAN", "program": "dft", "energy_above_hull_meV_per_atom": 0, "magnetic_order": "none"}, "notes_on_the_results": {"notes": ["The conductivity would be 18% higher without four-phonon scattering, and 1% lower in the relaxation-time approximation.", "Our own correction for the longest sound waves, which phono3py's mesh samples poorly, gives 7% of the conductivity.", "By the fitted force constants, the lowest optical mode at Γ is 251 cm⁻¹, with 90% of its kinetic energy on Li; and the lowest mode of the waves that double the cell, at L, is 57 cm⁻¹, moving the atoms mostly across the wavevector, with 94% of its kinetic energy on Te. A mode can be low because its atoms are heavy, so these shares needn't show which atom is held most loosely.", "A separate calculation of its harmonic spectrum, by frozen waves, found no imaginary mode at its own wavevectors.", "The remaining notes are on the crystal's structure and ground state.", "Learned potentials relaxed some other structures of this formula and put them higher, and DFT didn't calculate them, so one may still be lower."]}, "run_times": {"this_property": ["Drawing of randomly displaced supercells: 1 s on 4 vCPUs (AMD EPYC).", "r²SCAN single point, 68 runs: from 7 s (24 atoms, 2×2×2 k-mesh) to 17 s (27 atoms, 16 k-points) on 4 vCPUs (AMD EPYC), summing to 13 min.", "r²SCAN single point, 6 runs (30 atoms): from 8 s (16 k-points) to 12 s (30 k-points) on 16 vCPUs (AMD EPYC), summing to 62 s.", "r²SCAN DFPT permittivity and Born charges with their ground state (3 atoms, 5×5×5 k-mesh, further k-points of its own for the field's response): 7 s on 4 vCPUs (Intel Xeon Platinum 8488C).", "phono3py and FourPhonon, phonon Boltzmann transport with three-phonon scattering and randomly sampled four-phonon processes, after a fit of force constants to given forces (3 atoms, 4,913 three-phonon q-points): 90 s on 16 vCPUs (Intel Xeon).", "Together these used 92 vCPU-minutes."]}}